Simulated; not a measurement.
{"formula": "V2SiO4", "space_group": "Fd-3m", "property": "Bader charges", "method": {"name": "r²SCAN+U (U = 1 eV on V), with Bader's analysis of the density", "program": "our DFT code", "known_error": "In our tests on over 100 crystals, our DFT code's and VASP's mean charges of an element differed by 0.01 e in the median, and by about 0.3 e at most, in perchlorates, where our DFT code's match a calculation with all the electrons."}, "notes": ["A Bader charge is not an oxidation state: in a salt it's usually smaller, and in an alloy it also counts how the atoms share the space.", "Our own script averages the atoms' charges, and gives any maximum of the density on a bond between two like atoms of a non-metal or metalloid to those atoms.", "The remaining notes are on the crystal's structure and ground state.", "In our tests on oxides, the gap in r²SCAN with a U missed measured ones by 0.5 eV on average, and was about as often too wide as too narrow.", "r²SCAN+U can choose the wrong magnetic order, or give one to a crystal that really has none."], "caution": "The crystal's structure or ground state is in some doubt; see the notes after the results.", "structure": {"origin_choice": 2, "cell": {"a": 8.24}, "sites": [["V", "16c", 0, 0, 0], ["Si", "8b", 0.375, 0.375, 0.375], ["O", "32e", 0.2596, 0.2596, 0.2596]], "relaxed_in": "r²SCAN+U (U = 1 eV on V)", "starting_structure": "a calculated one from the Materials Project"}, "values": {"mean_charges_e": {"V": 1.5, "Si": 3.3, "O": -1.58}, "mean_basin_volumes_Å3": {"V": 9.3, "Si": 2.9, "O": 12.1}}, "ground_state": {"method": "r²SCAN+U", "program": "our DFT code", "energy_above_hull_meV_per_atom": 0, "magnetic_order": "antiferromagnetic"}, "notes_on_the_results": {"notes": ["The remaining notes are on the crystal's structure and ground state.", "The crystal's relaxation began in space group Imma with 14 atoms in the primitive cell, and ended within 0.03 Å of the higher symmetry of space group Fd-3m.", "In its magnetic order, a distortion shifts atoms by up to 0.04 Å, which is averaged out in the structure that is given."]}, "run_times": {"this_property": ["Our DFT code, r²SCAN+U single point with Bader charges (28 atoms, 150 k-points, spin-polarised): 54 s on 16 vCPUs (AMD EPYC)."]}}